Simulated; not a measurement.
{"material": "amorphous SiO₂/largely crystalline HfO₂ with an oxide layer of 50% Be and 50% V", "family": "dipole layers between amorphous silica and largely crystalline hafnia", "design": {"dopant": "V", "codopant": "Be", "share": 50}, "added_cations_1e14_per_cm2": {"Be": 3.63, "V": 3.63}, "method": "Learned potentials made this structure. NEP89 quenched the two films, and PET-MAD relaxed them, and then, with every mass set to 25 u, melted the middle of the stack at 5000 K, held it at 3200 K for 4.5 ps, cooled it to 1400 K in 9 ps and then to 100 K, and relaxed it. r²SCAN at 500 eV (PAW, Γ point, dipole correction) then relaxed it for up to 12 steps, towards 0.12 eV/Å. Atoms tagged 0 stayed where the potentials put them, and those tagged 2 moved as one body. The undoped stacks' and crystalline oxides' values were calculated beforehand in the DFT code, with the same PAW files. A threshold shift is the vacuum step of a blank, which is the same stack with a layer of HfO₂, less this stack's.", "check_against_measurements": "This method missed its check: for six elements, differences between mean shifts were 0.32 V off, where 0.25 was allowed and predicting no change gives 0.44. That supports a large change's direction, and not its size. The other quantities are unchecked. No measured shift was compared for Be. No measured shift was compared for V.", "limits": "There is no silicon channel, gate metal or fixed charge, and the layer was put at the interface by hand. The potentials have no explicit long-range electrostatics. PET-MAD's energies favour large dipoles more than r²SCAN's do, so it probably exaggerates differences between layers. The slab's free faces can set its gap. The melt's height is fixed by an assumed volume for each oxide, which the added thickness mostly repeats.", "note": "This is one small glass. Its step scatters from glass to glass by 0.6 to 1.2 V, depending on the layer, so only the mean of many is a prediction. A state's shares are as the DFT code divides it among the atoms, and another division would give other shares.", "zero_of_the_shifts": "The blank only adds HfO₂ to HfO₂, which should shift nothing, yet its vacuum step lies 0.26 ± 0.05 V from that of the stack with no layer, for an unknown cause. So the zero of these shifts is unsure by about that much, and those from the blank were mostly more negative than the measured ones.", "threshold_shift_of_all_cells_V": {"mean": 0.004, "standard_error": 0.084, "cells": 123, "mean_from_the_stack_with_no_layer": 0.261}, "r2SCAN": {"vacuum_step_hafnia_less_silica_eV": -0.408, "slab_gap_eV": 1.288, "highest_filled_state_shares": {"O": 0.96, "Si": 0.0, "Hf": 0.04, "Be": 0.0, "V": 0.0}, "lowest_empty_state_shares": {"O": 0.25, "Si": 0.01, "Hf": 0.02, "Be": 0.0, "V": 0.72}, "threshold_shift_V": -0.389, "largest_force_left_eV_per_angstrom": 0.05, "dopants": {"Be": {"effective_coordination_number": 3.06, "oxygen_bond_angstrom": 1.553, "share_of_its_oxygens_on_Si": 0.36, "share_of_its_oxygens_on_Hf": 0.73}, "V": {"effective_coordination_number": 4.57, "oxygen_bond_angstrom": 1.777, "share_of_its_oxygens_on_Si": 0.11, "share_of_its_oxygens_on_Hf": 0.79}}, "Si_O_Si_bridges": 43, "oxygens_on_one_Si": 10, "O_O_bonds": 0}, "structure_from_the_learned_potentials": {"cell_angstrom": [10.5, 10.5, 29.0], "elements": "O Si O O Si O O O Si O O O Si Si O O Si O O Si Si Si O O O O O O O Si Si O O Si O Si Si O Si O O O O O O O Si O O Si O Si O Si O Si O O O Si O O O Si O O Si Si O O O O O O Hf O O Hf O Hf O Hf O O Hf O O O O O O Hf O O Hf Hf O O Hf O Hf O O O O O O Hf Hf Hf O Hf O Hf Hf O Hf O O O O Hf O O O Hf Hf O O Hf O O O Hf O O Hf O O O Hf O O O O O Be Be O O O O V O Be O O O Be O O V V O V O", "tags": "1110100111100111100000000110110111001101000010001111101001101001000010112221222212112121221121211111221121111122211211221122122112221211122212211111111111111111111111", "positions_angstrom": [[9.764, 6.792, 11.24], [0.185, 8.114, 11.008], [5.977, 6.177, 9.239], [5.727, 4.44, 7.442], [4.143, 8.259, 11.689], [9.86, 3.636, 6.043], [4.069, 10.345, 7.781], [7.45, 7.994, 10.569], [0.564, 1.459, 12.101], [6.822, 3.84, 9.778], [3.076, 7.306, 12.437], [3.89, 1.062, 5.439], [5.192, 7.603, 6.227], [6.188, 1.084, 11.113], [0.91, 5.037, 10.256], [3.219, 5.785, 9.295], [1.652, 6.184, 9.381], [2.062, 2.992, 5.791], [9.553, 6.292, 6.201], [6.739, 4.906, 8.6], [4.602, 10.347, 6.236], [10.162, 10.208, 6.669], [0.714, 2.523, 7.979], [4.682, 3.587, 5.355], [3.867, 2.398, 7.697], [5.548, 8.028, 12.459], [2.174, 1.344, 12.388], [0.279, 1.008, 5.871], [8.884, 2.292, 9.199], [8.473, 8.634, 9.496], [3.622, 2.554, 6.078], [1.42, 7.662, 10.052], [4.839, 1.52, 11.938], [7.011, 8.595, 12.017], [6.201, 0.14, 6.404], [4.479, 6.776, 9.07], [5.691, 0.576, 15.875], [0.038, 2.646, 13.105], [4.22, 1.172, 8.723], [3.139, 1.11, 9.936], [7.399, 4.626, 5.467], [4.439, 8.884, 5.529], [8.222, 4.952, 7.914], [5.248, 6.187, 5.432], [5.673, 1.134, 9.533], [1.017, 6.368, 7.908], [5.783, 4.693, 5.85], [9.318, 7.638, 8.536], [4.897, 7.246, 15.819], [10.247, 5.246, 11.39], [3.602, 9.764, 11.843], [3.428, 0.826, 11.513], [0.434, 1.56, 10.497], [8.778, 4.847, 6.367], [6.751, 10.178, 11.688], [7.301, 9.563, 6.906], [8.658, 9.953, 6.128], [10.118, 0.308, 12.747], [0.905, 8.606, 12.368], [10.303, 7.266, 7.292], [7.444, 2.069, 11.426], [10.142, 0.188, 8.223], [4.367, 7.405, 7.597], [8.12, 3.103, 10.374], [7.586, 9.566, 8.509], [0.325, 8.695, 6.638], [10.347, 1.604, 8.99], [0.586, 2.57, 6.363], [9.065, 4.186, 11.096], [6.732, 8.081, 6.504], [9.685, 9.251, 10.428], [4.343, 7.978, 10.128], [8.73, 9.423, 21.631], [5.231, 6.7, 21.83], [1.732, 8.174, 23.216], [3.541, 5.288, 19.982], [3.473, 1.779, 23.64], [10.478, 0.338, 22.11], [5.224, 4.171, 21.633], [10.478, 5.587, 22.117], [7.065, 0.012, 20.018], [5.233, 8.174, 23.22], [6.683, 3.356, 16.355], [4.692, 1.793, 15.345], [6.979, 0.336, 22.117], [5.287, 8.548, 18.402], [6.977, 1.776, 23.645], [3.742, 4.506, 15.847], [10.481, 9.47, 23.583], [1.729, 6.7, 21.828], [7.549, 8.097, 16.05], [8.743, 9.321, 19.509], [1.728, 1.45, 21.824], [5.089, 2.989, 19.061], [8.725, 2.923, 23.221], [9.274, 6.287, 18.377], [5.125, 5.204, 17.907], [2.213, 6.934, 16.79], [4.731, 3.131, 17.011], [10.334, 8.225, 18.454], [1.725, 2.922, 23.217], [6.984, 9.47, 23.593], [9.494, 4.182, 17.575], [9.24, 2.71, 15.636], [3.48, 7.03, 23.64], [8.284, 5.166, 14.799], [0.233, 7.812, 14.609], [5.273, 10.27, 19.23], [1.533, 0.7, 19.032], [0.779, 8.259, 16.662], [10.477, 1.775, 23.641], [3.479, 5.587, 22.115], [8.73, 6.701, 21.829], [0.544, 2.998, 16.903], [1.695, 4.544, 19.565], [8.728, 1.453, 21.828], [2.8, 0.62, 15.811], [7.869, 7.574, 18.988], [3.483, 9.472, 23.591], [10.482, 7.028, 23.644], [8.247, 10.145, 17.745], [9.698, 1.061, 14.511], [5.236, 9.421, 21.635], [5.229, 1.449, 21.831], [1.069, 1.265, 15.146], [8.732, 8.174, 23.218], [6.978, 5.586, 22.118], [0.053, 5.597, 19.857], [9.634, 9.944, 15.791], [3.478, 0.336, 22.114], [6.968, 4.218, 23.594], [1.735, 9.421, 21.63], [2.789, 2.111, 17.11], [5.225, 2.924, 23.219], [1.269, 2.68, 19.179], [5.505, 0.902, 17.497], [6.096, 7.105, 17.302], [8.719, 4.173, 21.636], [6.982, 7.026, 23.645], [1.725, 4.171, 21.634], [8.772, 7.154, 14.765], [10.47, 4.218, 23.591], [3.474, 4.221, 23.592], [3.42, 0.352, 19.826], [1.684, 4.636, 17.55], [9.908, 6.699, 16.528], [0.494, 3.991, 13.748], [4.158, 8.431, 15.348], [8.037, 8.17, 13.197], [7.6, 5.615, 17.234], [2.232, 6.182, 14.376], [4.604, 9.89, 15.555], [5.243, 4.612, 19.579], [1.076, 4.105, 15.214], [9.509, 0.225, 17.176], [10.439, 0.028, 19.969], [7.186, 0.298, 15.373], [6.755, 5.228, 19.934], [7.96, 9.635, 16.225], [2.613, 8.83, 14.741], [0.024, 1.199, 17.627], [8.155, 4.194, 16.242], [2.302, 5.367, 15.892], [1.999, 9.96, 17.278], [1.803, 7.765, 13.634], [0.271, 5.2, 12.896]]}, "structure_after_r2SCAN": {"cell_angstrom": [10.5, 10.5, 29.0], "elements": "O Si O O Si O O O Si O O O Si Si O O Si O O Si Si Si O O O O O O O Si Si O O Si O Si Si O Si O O O O O O O Si O O Si O Si O Si O Si O O O Si O O O Si O O Si Si O O O O O O Hf O O Hf O Hf O Hf O O Hf O O O O O O Hf O O Hf Hf O O Hf O Hf O O O O O O Hf Hf Hf O Hf O Hf Hf O Hf O O O O Hf O O O Hf Hf O O Hf O O O Hf O O Hf O O O Hf O O O O O Be Be O O O O V O Be O O O Be O O V V O V O", "tags": "1110100111100111100000000110110111001101000010001111101001101001000010112221222212112121221121211111221121111122211211221122122112221211122212211111111111111111111111", "positions_angstrom": [[9.74, 6.775, 11.219], [0.17, 8.097, 11.028], [5.979, 6.18, 9.231], [5.727, 4.44, 7.442], [4.112, 8.245, 11.709], [9.86, 3.636, 6.043], [4.069, 10.345, 7.781], [7.445, 7.994, 10.569], [0.556, 1.456, 12.105], [6.822, 3.842, 9.778], [3.063, 7.309, 12.499], [3.89, 1.062, 5.439], [5.192, 7.603, 6.227], [6.179, 1.069, 11.109], [0.909, 5.039, 10.265], [3.216, 5.782, 9.284], [1.649, 6.185, 9.385], [2.062, 2.992, 5.791], [9.553, 6.292, 6.201], [6.739, 4.906, 8.6], [4.602, 10.347, 6.236], [10.162, 10.208, 6.669], [0.714, 2.523, 7.979], [4.682, 3.587, 5.355], [3.867, 2.398, 7.697], [5.53, 8.017, 12.45], [2.164, 1.337, 12.378], [0.279, 1.008, 5.871], [8.879, 2.289, 9.18], [8.473, 8.631, 9.499], [3.622, 2.554, 6.078], [1.41, 7.652, 10.068], [4.833, 1.508, 11.933], [6.992, 8.582, 12.021], [6.201, 0.14, 6.404], [4.479, 6.776, 9.07], [5.565, 0.465, 15.982], [0.031, 2.626, 13.12], [4.22, 1.172, 8.723], [3.138, 1.106, 9.93], [7.399, 4.626, 5.467], [4.439, 8.884, 5.529], [8.222, 4.952, 7.914], [5.248, 6.187, 5.432], [5.672, 1.13, 9.526], [1.017, 6.368, 7.908], [5.783, 4.693, 5.85], [9.318, 7.638, 8.536], [4.794, 7.148, 15.856], [10.232, 5.238, 11.387], [3.581, 9.756, 11.833], [3.418, 0.82, 11.51], [0.423, 1.56, 10.498], [8.778, 4.847, 6.367], [6.738, 10.168, 11.691], [7.301, 9.563, 6.906], [8.658, 9.953, 6.128], [10.118, 0.293, 12.741], [0.87, 8.554, 12.402], [10.303, 7.266, 7.292], [7.441, 2.049, 11.402], [10.142, 0.188, 8.223], [4.367, 7.405, 7.597], [8.115, 3.09, 10.363], [7.586, 9.566, 8.509], [0.325, 8.695, 6.638], [10.347, 1.604, 8.99], [0.586, 2.57, 6.363], [9.066, 4.162, 11.088], [6.732, 8.081, 6.504], [9.684, 9.242, 10.433], [4.317, 7.956, 10.145], [8.503, 9.34, 21.668], [5.004, 6.617, 21.868], [1.504, 8.092, 23.254], [3.338, 5.209, 20.016], [3.245, 1.696, 23.677], [10.25, 0.255, 22.147], [4.997, 4.088, 21.671], [10.25, 5.504, 22.154], [6.856, -0.108, 20.043], [5.006, 8.091, 23.258], [6.581, 3.275, 16.408], [4.598, 1.698, 15.439], [6.751, 0.253, 22.155], [5.113, 8.411, 18.456], [6.749, 1.693, 23.682], [3.618, 4.416, 15.894], [10.254, 9.387, 23.621], [1.501, 6.617, 21.866], [7.448, 8.006, 16.084], [8.548, 9.25, 19.549], [1.5, 1.368, 21.862], [4.906, 2.917, 19.11], [8.498, 2.84, 23.258], [9.148, 6.23, 18.392], [4.966, 5.127, 17.954], [2.094, 6.86, 16.824], [4.622, 3.068, 17.073], [10.197, 8.142, 18.478], [1.498, 2.839, 23.255], [6.757, 9.387, 23.631], [9.395, 4.115, 17.562], [9.151, 2.619, 15.63], [3.253, 6.947, 23.677], [8.173, 5.109, 14.834], [0.147, 7.738, 14.617], [5.051, 10.107, 19.329], [1.341, 0.617, 19.11], [0.658, 8.204, 16.693], [10.25, 1.692, 23.678], [3.251, 5.504, 22.152], [8.502, 6.618, 21.867], [0.45, 2.918, 16.92], [1.496, 4.456, 19.612], [8.5, 1.37, 21.865], [2.72, 0.534, 15.931], [7.72, 7.485, 19.008], [3.256, 9.389, 23.629], [10.255, 6.945, 23.682], [8.135, 10.069, 17.771], [9.686, 0.986, 14.525], [5.009, 9.338, 21.672], [5.001, 1.366, 21.868], [1.027, 1.183, 15.178], [8.504, 8.091, 23.255], [6.75, 5.503, 22.156], [-0.145, 5.512, 19.891], [9.54, 9.861, 15.817], [3.25, 0.254, 22.152], [6.741, 4.135, 23.632], [1.507, 9.338, 21.668], [2.659, 2.061, 17.173], [4.998, 2.841, 23.257], [1.09, 2.601, 19.216], [5.314, 0.757, 17.597], [5.964, 6.989, 17.356], [8.492, 4.09, 21.674], [6.755, 6.943, 23.683], [1.498, 4.088, 21.672], [8.677, 7.091, 14.793], [10.243, 4.135, 23.628], [3.246, 4.138, 23.629], [3.212, 0.256, 19.896], [1.557, 4.572, 17.59], [9.793, 6.643, 16.534], [0.43, 3.977, 13.765], [4.034, 8.335, 15.422], [8.0, 8.155, 13.211], [7.488, 5.517, 17.282], [2.175, 6.108, 14.396], [4.478, 9.787, 15.632], [5.042, 4.537, 19.646], [0.958, 4.073, 15.244], [9.387, 0.147, 17.192], [10.217, -0.038, 20.001], [7.04, 0.185, 15.46], [6.548, 5.163, 19.996], [7.838, 9.541, 16.266], [2.495, 8.734, 14.844], [-0.093, 1.118, 17.632], [8.055, 4.109, 16.259], [2.193, 5.299, 15.948], [1.868, 9.88, 17.368], [1.743, 7.674, 13.685], [0.225, 5.187, 12.903]]}, "run_times": ["melt and quench of 2 cells with the learned potential PET-MAD, 64 runs (166 atoms): 1,975 to 5,824 s each on 4 vCPUs (AMD EPYC, Intel Xeon).", "r²SCAN relaxation, 127 runs (166 atoms): 112 to 1,187 s each on 16 vCPUs (AMD EPYC, Intel Xeon).", "HSE06 single point, 4 runs (166 atoms): 580 to 856 s each on 16 vCPUs (AMD EPYC, Intel Xeon)."]}